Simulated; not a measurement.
{"formula": "ZrRuSb", "space_group": "F-43m", "property": "vacancy", "of": {"defect": "Ru vacancy", "charge": 0}, "method": {"name": "r²SCAN supercell, relaxed in a fixed cell", "program": "dft", "known_error": "In 25 pure metals the vacancy's energy was 0.3 eV from the measured one on average and up to 1.1 eV off; no alloy or metallic compound was checked, and of magnetic compounds only two oxides, whose O vacancies were 0.3 and 0.9 eV too high."}, "notes": ["It is in a supercell of 48 atoms that repeats every 10.9 Å.", "In the compound the chemical potential of Ru is at most its element's, and wherever it is lower, the vacancy costs less by as much.", "The values leave out spin–orbit coupling."], "structure": {"cell": {"a": 6.314}, "sites": [["Zr", "4a", 0, 0, 0], ["Ru", "4c", 0.25, 0.25, 0.25], ["Sb", "4b", 0.5, 0.5, 0.5]], "relaxed_in": "r²SCAN", "starting_structure": "a calculated one from the Materials Project"}, "values": {"formation_energy_with_its_atom_put_in_its_element_eV": 0.58, "the_same_with_no_atom_moved_eV": 0.74, "element_as": "hcp Ru (space group P6_3/mmc)", "change_of_net_moment_muB": 0.0}, "ground_state": {"method": "r²SCAN", "program": "dft", "energy_above_hull_meV_per_atom": 60, "magnetic_order": "none"}, "notes_on_the_results": {"notes": ["Relaxing moves the nearest atoms: 4 Zr by 0.14 Å inwards; 4 Sb by 0.04 Å outwards.", "A learned potential (PET-OMat) gave DFT its first guess, and found no other low minimum by pushing the atoms around this vacancy."]}, "run_times": {"this_property": ["The learned potential PET-OMat, relaxations of a supercell with a vacancy (47 atoms, 1 defect position): 24 s on 16 vCPUs (Intel Xeon).", "r²SCAN relaxation in a fixed cell, 2 runs (3×3×3 k-mesh): 21 s (48 atoms, 4 steps) and 26 s (47 atoms, 6 steps) on 16 vCPUs (Intel Xeon).", "r²SCAN single point, 3 runs (47 atoms): from 32 s (3×3×3 k-mesh, spin-polarised) to 72 s (6×6×6 k-mesh) on 16 vCPUs (Intel Xeon), summing to 2.4 min.", "r²SCAN single point, 3 runs: from 6 s (3 atoms, 432 k-points) to 57 s (47 atoms, 3×3×3 k-mesh) on 4 vCPUs (Intel Xeon), summing to 76 s.", "Together these used 62 vCPU-minutes.", "Its runs, timed or not, include those on the perfect crystal, but not any shared ones behind its element's energy."]}}